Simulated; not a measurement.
{"material": "amorphous SiO₂/largely crystalline HfO₂ with an oxide layer of Ag", "family": "dipole layers between amorphous silica and largely crystalline hafnia", "design": {"dopant": "Ag", "codopant": null, "share": 50}, "added_cations_1e14_per_cm2": {"Ag": 7.26}, "method": "Learned potentials made this structure. NEP89 quenched the two films, and PET-MAD relaxed them, and then, with every mass set to 25 u, melted the middle of the stack at 5000 K, held it at 3200 K for 4.5 ps, cooled it to 1400 K in 9 ps and then to 100 K, and relaxed it. r²SCAN at 500 eV (PAW, Γ point, dipole correction) then relaxed it for up to 12 steps, towards 0.12 eV/Å. Atoms tagged 0 stayed where the potentials put them, and those tagged 2 moved as one body. The undoped stacks' and crystalline oxides' values were calculated beforehand in the DFT code, with the same PAW files. A threshold shift is the vacuum step of a blank, which is the same stack with a layer of HfO₂, less this stack's.", "check_against_measurements": "This method missed its check: for six elements, differences between mean shifts were 0.32 V off, where 0.25 was allowed and predicting no change gives 0.44. That supports a large change's direction, and not its size. The other quantities are unchecked. No measured shift was compared for Ag.", "limits": "There is no silicon channel, gate metal or fixed charge, and the layer was put at the interface by hand. The potentials have no explicit long-range electrostatics. PET-MAD's energies favour large dipoles more than r²SCAN's do, so it probably exaggerates differences between layers. The slab's free faces can set its gap. The melt's height is fixed by an assumed volume for each oxide, which the added thickness mostly repeats.", "note": "This is one small glass. Its step scatters from glass to glass by 0.6 to 1.2 V, depending on the layer, so only the mean of many is a prediction. A state's shares are as the DFT code divides it among the atoms, and another division would give other shares.", "zero_of_the_shifts": "The blank only adds HfO₂ to HfO₂, which should shift nothing, yet its vacuum step lies 0.26 ± 0.05 V from that of the stack with no layer, for an unknown cause. So the zero of these shifts is unsure by about that much, and those from the blank were mostly more negative than the measured ones.", "threshold_shift_of_all_cells_V": {"mean": -0.943, "standard_error": 0.082, "cells": 121, "mean_from_the_stack_with_no_layer": -0.669}, "r2SCAN": {"vacuum_step_hafnia_less_silica_eV": -0.672, "slab_gap_eV": 2.124, "highest_filled_state_shares": {"O": 0.42, "Si": 0.02, "Hf": 0.01, "Ag": 0.55}, "lowest_empty_state_shares": {"O": 0.44, "Si": 0.06, "Hf": 0.01, "Ag": 0.49}, "threshold_shift_V": -0.724, "largest_force_left_eV_per_angstrom": 0.102, "dopants": {"Ag": {"effective_coordination_number": 3.21, "oxygen_bond_angstrom": 2.324, "share_of_its_oxygens_on_Si": 0.88, "share_of_its_oxygens_on_Hf": 0.35}}, "Si_O_Si_bridges": 41, "oxygens_on_one_Si": 14, "O_O_bonds": 0}, "structure_from_the_learned_potentials": {"cell_angstrom": [10.5, 10.5, 28.0], "elements": "O O Si O Si O O O O O Si Si O O O O O O O Si O O Si O O O O O Si O O O O Si O Si O Si O O Si O O O Si O O O Si O Si Si Si Si Si O O O O O O O O O Si Si Si Si O Si O Si O O O Hf O O O O O O O Hf Hf O O O O O Hf Hf O O O O O O Hf Hf O O Hf O Hf O O Hf Hf O Hf Hf O O Hf O Hf O O Hf O O O O O O Hf O Hf O O Hf O O O Hf O Hf Hf O O Hf Hf O O Ag O Ag O Ag Ag O Ag Ag Ag Ag", "tags": "111011001000011111000100110010101011101010011011010000000011000001111111212212121112222111212211112111111221122112221222212122221122111211222112111111111111", "positions_angstrom": [[9.924, 7.739, 15.45], [10.201, 4.001, 9.031], [1.86, 0.603, 9.261], [2.556, 7.418, 8.493], [9.44, 6.214, 15.458], [4.424, 2.04, 15.516], [2.048, 0.667, 7.666], [3.734, 3.728, 5.732], [1.114, 9.705, 9.498], [0.396, 8.59, 7.448], [4.088, 7.032, 8.142], [5.14, 9.681, 6.613], [4.251, 5.845, 7.055], [8.216, 6.046, 14.39], [9.116, 0.93, 17.457], [5.793, 2.076, 13.198], [0.522, 7.455, 10.045], [1.728, 6.329, 11.926], [7.866, 5.01, 7.343], [4.957, 4.532, 6.417], [5.914, 10.472, 7.815], [8.054, 0.158, 9.263], [1.022, 4.642, 8.306], [4.654, 8.32, 7.353], [6.476, 1.377, 10.776], [6.576, 8.696, 9.941], [7.579, 8.41, 7.644], [7.849, 2.363, 8.083], [10.429, 2.959, 10.26], [9.134, 9.117, 5.571], [0.588, 3.88, 11.441], [1.551, 3.405, 7.394], [7.022, 3.719, 9.81], [1.189, 8.236, 8.796], [4.565, 10.498, 12.257], [1.018, 7.79, 11.612], [4.19, 8.412, 10.746], [7.139, 3.821, 8.163], [3.251, 4.165, 11.63], [9.204, 5.132, 5.2], [1.896, 4.867, 11.173], [6.347, 9.361, 5.538], [3.873, 10.435, 5.94], [2.007, 5.051, 9.514], [6.04, 0.778, 12.24], [7.524, 7.031, 5.457], [6.132, 6.84, 11.811], [1.034, 1.832, 9.849], [2.306, 0.413, 6.082], [3.205, 0.383, 10.157], [7.704, 5.474, 5.795], [7.001, 9.549, 8.638], [0.225, 5.644, 5.588], [2.143, 3.384, 5.852], [7.676, 8.526, 6.018], [5.615, 3.677, 7.634], [6.231, 4.824, 5.388], [2.024, 1.841, 5.349], [5.052, 6.555, 9.354], [9.053, 2.177, 10.602], [0.423, 7.21, 5.132], [0.58, 5.734, 7.182], [1.295, 9.807, 5.416], [1.266, 4.502, 5.023], [0.193, 8.676, 5.857], [5.555, 7.583, 10.53], [5.79, 2.541, 14.778], [7.706, 1.82, 9.692], [10.23, 8.224, 12.441], [1.612, 4.526, 15.525], [2.12, 9.035, 11.898], [3.478, 9.736, 11.301], [9.122, 6.911, 21.142], [3.87, 0.064, 19.192], [7.372, 9.664, 22.916], [5.625, 8.375, 22.536], [2.562, 8.02, 15.611], [2.126, 4.391, 20.952], [2.548, 7.754, 18.34], [3.876, 1.981, 22.974], [7.366, 0.492, 19.345], [5.94, 4.163, 14.561], [7.145, 10.303, 12.911], [9.128, 3.132, 22.54], [0.374, 0.547, 21.442], [5.63, 4.383, 20.955], [0.378, 1.981, 22.969], [7.086, 2.039, 15.596], [7.324, 5.662, 19.367], [0.173, 5.226, 15.228], [9.123, 8.376, 22.534], [9.089, 4.817, 18.657], [3.869, 9.665, 22.91], [7.373, 7.224, 22.962], [2.19, 0.126, 17.086], [1.265, 2.935, 15.695], [2.214, 5.212, 16.951], [0.207, 8.915, 17.84], [7.374, 5.792, 21.436], [0.627, 1.671, 17.082], [0.009, 3.394, 18.125], [0.369, 5.629, 19.32], [5.911, 9.341, 18.783], [0.477, 0.41, 19.348], [6.565, 5.729, 15.588], [3.871, 7.226, 22.962], [3.874, 4.421, 22.908], [1.928, 4.36, 18.792], [9.163, 9.866, 18.807], [0.37, 9.666, 22.906], [3.872, 5.794, 21.436], [5.721, 4.462, 18.837], [2.434, 2.503, 18.135], [7.378, 1.979, 22.977], [3.874, 0.547, 21.448], [0.376, 4.422, 22.903], [3.653, 6.936, 16.879], [5.628, 9.634, 20.957], [2.125, 6.914, 21.138], [5.628, 3.129, 22.542], [2.127, 1.661, 21.154], [0.203, 0.291, 15.434], [5.624, 6.908, 21.146], [3.812, 5.2, 19.269], [2.121, 9.637, 20.952], [9.126, 4.386, 20.952], [2.127, 3.133, 22.538], [5.627, 1.658, 21.161], [0.859, 8.981, 15.947], [5.051, 7.944, 17.826], [9.125, 1.662, 21.156], [7.376, 0.544, 21.449], [7.636, 3.437, 18.294], [5.288, 2.576, 18.248], [5.286, 7.108, 15.131], [2.123, 8.378, 22.531], [5.725, 0.178, 17.266], [7.208, 1.647, 17.577], [0.373, 5.796, 21.43], [7.378, 4.42, 22.91], [9.118, 9.637, 20.956], [2.054, 9.534, 18.871], [3.957, 1.324, 17.403], [0.374, 7.226, 22.958], [8.59, 5.738, 16.823], [8.888, 0.152, 14.258], [7.721, 8.582, 18.476], [3.104, 2.777, 13.489], [2.719, 4.802, 14.441], [9.162, 9.756, 11.14], [3.997, 6.23, 13.273], [5.335, 5.331, 17.096], [6.534, 4.621, 12.259], [4.849, 3.765, 10.31], [8.224, 7.373, 12.391], [6.16, 8.755, 14.099]]}, "structure_after_r2SCAN": {"cell_angstrom": [10.5, 10.5, 28.0], "elements": "O O Si O Si O O O O O Si Si O O O O O O O Si O O Si O O O O O Si O O O O Si O Si O Si O O Si O O O Si O O O Si O Si Si Si Si Si O O O O O O O O O Si Si Si Si O Si O Si O O O Hf O O O O O O O Hf Hf O O O O O Hf Hf O O O O O O Hf Hf O O Hf O Hf O O Hf Hf O Hf Hf O O Hf O Hf O O Hf O O O O O O Hf O Hf O O Hf O O O Hf O Hf Hf O O Hf Hf O O Ag O Ag O Ag Ag O Ag Ag Ag Ag", "tags": "111011001000011111000100110010101011101010011011010000000011000001111111212212121112222111212211112111111221122112221222212122221122111211222112111111111111", "positions_angstrom": [[9.834, 7.719, 15.249], [10.198, 3.987, 9.018], [1.855, 0.596, 9.255], [2.556, 7.418, 8.493], [9.374, 6.187, 15.235], [4.346, 2.106, 15.311], [2.048, 0.667, 7.666], [3.734, 3.728, 5.732], [1.092, 9.709, 9.492], [0.396, 8.59, 7.448], [4.088, 7.032, 8.142], [5.14, 9.681, 6.613], [4.251, 5.845, 7.055], [8.165, 5.96, 14.156], [9.016, 0.968, 17.228], [5.743, 2.147, 13.016], [0.514, 7.452, 10.035], [1.748, 6.314, 11.889], [7.866, 5.01, 7.343], [4.957, 4.532, 6.417], [5.914, 10.472, 7.815], [8.091, 0.136, 9.233], [1.022, 4.642, 8.306], [4.654, 8.32, 7.353], [6.439, 1.378, 10.644], [6.563, 8.719, 9.944], [7.579, 8.41, 7.644], [7.849, 2.363, 8.083], [10.429, 2.954, 10.251], [9.134, 9.117, 5.571], [0.567, 3.883, 11.434], [1.551, 3.405, 7.394], [7.078, 3.802, 9.806], [1.189, 8.236, 8.796], [4.56, 10.498, 12.207], [1.033, 7.769, 11.596], [4.178, 8.394, 10.729], [7.139, 3.821, 8.163], [3.223, 4.07, 11.6], [9.204, 5.132, 5.2], [1.902, 4.845, 11.165], [6.347, 9.361, 5.538], [3.873, 10.435, 5.94], [2.001, 5.05, 9.511], [5.999, 0.821, 12.123], [7.524, 7.031, 5.457], [6.147, 6.862, 11.806], [1.038, 1.831, 9.858], [2.306, 0.413, 6.082], [3.208, 0.358, 10.121], [7.704, 5.474, 5.795], [7.001, 9.549, 8.638], [0.225, 5.644, 5.588], [2.143, 3.384, 5.852], [7.676, 8.526, 6.018], [5.615, 3.677, 7.634], [6.231, 4.824, 5.388], [2.024, 1.841, 5.349], [5.073, 6.566, 9.34], [9.053, 2.156, 10.592], [0.423, 7.21, 5.132], [0.58, 5.734, 7.182], [1.295, 9.807, 5.416], [1.266, 4.502, 5.023], [0.193, 8.676, 5.857], [5.556, 7.59, 10.523], [5.714, 2.62, 14.583], [7.733, 1.766, 9.65], [10.259, 8.208, 12.444], [1.567, 4.552, 15.33], [2.114, 9.033, 11.874], [3.472, 9.722, 11.274], [9.018, 6.933, 20.915], [3.773, 0.099, 18.974], [7.269, 9.686, 22.689], [5.521, 8.397, 22.309], [2.472, 8.046, 15.395], [2.023, 4.413, 20.726], [2.401, 7.781, 18.103], [3.772, 2.003, 22.748], [7.27, 0.533, 19.121], [5.882, 4.233, 14.395], [7.135, 10.379, 12.785], [9.025, 3.154, 22.313], [0.27, 0.569, 21.215], [5.526, 4.405, 20.729], [0.274, 2.003, 22.742], [7.003, 2.078, 15.389], [7.225, 5.693, 19.141], [0.106, 5.202, 15.015], [9.019, 8.398, 22.308], [8.992, 4.843, 18.444], [3.766, 9.687, 22.683], [7.27, 7.245, 22.736], [2.112, 0.155, 16.857], [1.237, 2.95, 15.498], [2.117, 5.24, 16.765], [0.103, 8.978, 17.593], [7.27, 5.814, 21.209], [0.539, 1.697, 16.889], [-0.09, 3.428, 17.892], [0.265, 5.653, 19.102], [5.803, 9.385, 18.56], [0.38, 0.451, 19.113], [6.497, 5.795, 15.429], [3.768, 7.247, 22.735], [3.77, 4.442, 22.681], [1.827, 4.38, 18.588], [9.057, 9.9, 18.569], [0.266, 9.688, 22.68], [3.769, 5.816, 21.209], [5.619, 4.492, 18.618], [2.333, 2.522, 17.948], [7.274, 2.001, 22.75], [3.771, 0.569, 21.221], [0.272, 4.444, 22.677], [3.54, 6.964, 16.674], [5.524, 9.656, 20.731], [2.021, 6.936, 20.911], [5.525, 3.151, 22.316], [2.023, 1.683, 20.927], [0.14, 0.33, 15.215], [5.52, 6.929, 20.919], [3.708, 5.239, 19.051], [2.018, 9.659, 20.725], [9.023, 4.408, 20.726], [2.023, 3.155, 22.311], [5.524, 1.68, 20.934], [0.762, 8.994, 15.704], [4.907, 7.98, 17.669], [9.021, 1.684, 20.929], [7.272, 0.566, 21.222], [7.53, 3.485, 18.051], [5.195, 2.606, 18.037], [5.268, 7.201, 14.981], [2.019, 8.399, 22.305], [5.619, 0.215, 17.037], [7.105, 1.686, 17.363], [0.27, 5.818, 21.204], [7.275, 4.442, 22.684], [9.014, 9.659, 20.729], [1.958, 9.571, 18.638], [3.86, 1.36, 17.185], [0.271, 7.248, 22.731], [8.504, 5.769, 16.601], [8.835, 0.271, 14.091], [7.612, 8.639, 18.213], [2.887, 2.683, 13.428], [2.699, 4.866, 14.287], [9.212, 9.911, 11.27], [4.173, 6.047, 13.07], [5.225, 5.371, 16.889], [7.146, 4.68, 12.222], [5.042, 3.937, 10.569], [8.244, 7.481, 12.27], [6.193, 8.831, 14.0]]}, "run_times": ["melt and quench of 2 cells with the learned potential PET-MAD, 64 runs (156 atoms): 2,082 to 5,046 s each on 4 vCPUs (AMD EPYC, Intel Xeon).", "r²SCAN relaxation, 124 runs (156 atoms): 103 to 966 s each on 16 vCPUs (AMD EPYC, Intel Xeon).", "HSE06 single point, 4 runs (156 atoms): 426 to 676 s each on 16 vCPUs (AMD EPYC, Intel Xeon)."]}